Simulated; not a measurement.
{"formula": "Nb2MnNi9", "space_group": "P4/mmm", "property": "magnetocrystalline anisotropy and orbital moments", "method": {"name": "r²SCAN with spin–orbit coupling, in the projected form, by second variation, summed by tetrahedra", "program": "dft", "known_error": "On 20 ferromagnetic metals in our tests, given their measured structures and orders, it had the measured easy direction for 16 and the anisotropy constant within a factor of two for 10, but another order can reverse its sign. r²SCAN has no unique form for spins that can tilt. On 60 random magnets with small cells, in the DFT code but with smearing, older PAW data and coarser k-meshes, the spin–orbit part in its multicollinear form, which we trust less, differed from the projected form's by a median of 21%, and had the other sign for 6. In the projected form, second variation came within 10% of self-consistent runs for 56 of the 58 of those that had both."}, "notes": ["These values belong to the calculated collinear order, which may well not be the real one, and another order would have others.", "The anisotropy is for 0 K, and includes the dipolar energy. We haven't tested the orbital moments against measurements.", "An element's sites are numbered as they come in the structure.", "The remaining notes are on the crystal's structure and ground state.", "r²SCAN can give a metal moments that are too large, or that the real one lacks, and can choose the wrong order."], "caution": "The crystal's structure or ground state is in some doubt; see the notes after the results.", "values": {"anisotropy_constant_MJ_per_m3": -0.2, "anisotropy_energy_meV_per_magnetic_atom": -0.18, "easy_plane_at_right_angles_to": "c", "direction_is_clear_of_the_k_point_error": true, "orbital_moments_μB": {"spins along c": {"Mn": 0.015, "Ni1": 0.021, "Ni4": 0.009}, "spins along a": {"Mn": 0.014, "Ni1": 0.02, "Ni4": 0.008}}}, "structure": {"cell": {"a": 3.622, "c": 10.801}, "sites": [["Nb", "2g", 0, 0, 0.3257], ["Mn", "1a", 0, 0, 0], ["Ni", "1c", 0.5, 0.5, 0], ["Ni", "2e", 0, 0.5, 0.5], ["Ni", "2h", 0.5, 0.5, 0.3351], ["Ni", "4i", 0, 0.5, 0.1655]], "relaxed_in": "r²SCAN", "starting_structure": "a calculated one from the Alexandria database"}, "ground_state": {"method": "r²SCAN", "program": "dft", "energy_above_hull_meV_per_atom": 36, "magnetic_order": "antiferromagnetic", "kind_of_order_is_decided_in_this_method": false}, "notes_on_the_results": {"notes": ["In the calculated order, spins are parallel out to 10.24 Å, and opposed in all of the Mn–Mn pairs at 10.80 Å and in none at 10.87 Å. The real crystal's pattern can be another.", "Spin–orbit coupling is added to the collinear state by second variation. In r²SCAN the spin moments within atomic spheres are Mn ±3.86, Ni1 ±0.43, Ni4 ±0.20 μB. The magnetic atoms are taken to be those of Mn.", "The spins lie in the plane at right angles to c. Along c they cost 0.181 meV per magnetic atom more, so K = −0.204 MJ/m³, to within about 0.007 from the k-points and how they are summed.", "In meV per magnetic atom, the energy along a less that along c is made of +0.010 from spin–orbit coupling in second variation with smearing, −0.013 from removing the smearing and −0.177 from the dipolar fields between the atoms (without a sample's shape). Half the change in each element's spin–orbit energy is Nb −0.008, Mn +0.035, Ni −0.015. That splits what two elements cause together equally between them, and would add up to the first part if second order were exact. The shares leave out what removing the smearing adds, so they are at best a rough guide to which element causes the anisotropy.", "Orbital moments are means over a site's atoms, projected on orthogonalised (Löwdin) atomic orbitals, in second variation, and positive where parallel to the atom's spin.", "The dipolar part is summed over the spin density of the run without spin–orbit coupling. It leaves out each atom's field on itself, taking an atom to be all the points that lie nearest to it.", "In its projected form, r²SCAN sees the spin density only along the direction that is being tested, so a tilt of the spins away from that direction has no exchange field.", "The finest k-mesh has 1,296 points. The directions' energies are summed on it by tetrahedra, which have no smearing but converge more slowly with the k-mesh. The density, the spin and orbital moments and the elements' shares have a Gaussian smearing of 0.1 eV. The PAW data and the cutoff, of 528 eV, are the defaults of the DFT code.", "The remaining notes are on the crystal's structure and ground state.", "The magnetic order is undecided, since the lowest states are too close to rank with confidence."]}, "run_times": {"this_property": ["r²SCAN single point (24 atoms, 162 k-points, spin-polarised): 52 s on 8 vCPUs (Intel Xeon).", "NumPy and SciPy, dipolar sum over the spin density: 11 s on 8 vCPUs (Intel Xeon).", "r²SCAN single point with force-theorem magnetic anisotropy, continued from the converged state, 2 runs (24 atoms, 162 k-points, spin-polarised): 2.8 min and 9.5 min (1,296-point k-mesh for the non-self-consistent bands) on 8 vCPUs (Intel Xeon).", "Together these used 1.8 vCPU-hours."]}}